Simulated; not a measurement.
{"formula": "ZrVAl", "space_group": "P4mm", "property": "Bader charges", "method": {"name": "r²SCAN, with Bader's analysis of the density", "program": "our DFT code", "known_error": "In our tests on over 100 crystals, our DFT code's and VASP's mean charges of an element differed by 0.01 e in the median, and by about 0.3 e at most, in perchlorates, where our DFT code's match a calculation with all the electrons."}, "notes": ["Sites are numbered by element in the order of the structure's list, and are given only where an element's atoms differ by 0.05 e or more.", "A Bader charge is not an oxidation state: in a salt it's usually smaller, and in an alloy it also counts how the atoms share the space.", "Our own script averages the atoms' charges, and gives any maximum of the density on a bond between two like atoms of a non-metal or metalloid to those atoms.", "Electrons between the atoms, as in an electride, count as an atom's unless the density has a maximum there.", "The remaining notes are on the crystal's structure and ground state.", "r²SCAN can give a metal moments that are too large, or that the real one lacks, and can choose the wrong order."], "caution": "The crystal's structure or ground state is in some doubt; see the notes after the results.", "values": {"mean_charges_e": {"Zr": 0.75, "V": -0.06, "Al": -0.69}, "charges_of_unlike_sites_e": {"Zr1": 0.81, "Zr2": 0.69, "V1": 0.02, "V2": -0.15, "Al1": -0.88, "Al2": -0.5}, "mean_basin_volumes_Å3": {"Zr": 17.7, "V": 14.5, "Al": 19.9}}, "structure": {"cell": {"a": 3.158, "c": 10.449}, "sites": [["Zr", "1a", 0, 0, 0], ["Zr", "1a", 0, 0, 0.3747], ["V", "1a", 0, 0, 0.6621], ["V", "1b", 0.5, 0.5, 0.5462], ["Al", "1b", 0.5, 0.5, 0.1845], ["Al", "1b", 0.5, 0.5, 0.8089]], "relaxed_in": "r²SCAN", "starting_structure": "a calculated one from the Alexandria database"}, "ground_state": {"method": "r²SCAN", "program": "our DFT code", "energy_above_hull_meV_per_atom": 115, "magnetic_order": "ferrimagnetic", "kind_of_order_is_decided_in_this_method": false}, "notes_on_the_results": {"notes": ["The remaining notes are on the crystal's structure and ground state.", "Another structure of this formula, one from the Materials Project in space group Amm2, lies 54 meV per atom below the crystal."]}, "run_times": {"this_property": ["Our DFT code, r²SCAN single point with Bader charges (6 atoms, 864 k-points, spin-polarised): 43 s on 4 vCPUs (AMD EPYC)."]}}